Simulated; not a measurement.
{"formula": "Sc4In2O", "space_group": "I4/mmm", "property": "plasma frequency and Fermi velocity", "method": {"name": "r²SCAN", "program": "The DFT code and BoltzTraP2 26.3.1", "known_error": "In our tests on 28 metals, its plasma frequencies missed the measured ones by 13% in the median and were mostly too high, most of all in the magnets Fe and FeSn, at 1.7 and 2.6 times the measured."}, "notes": ["BoltzTraP2 interpolated the bands from 335 irreducible k-points. The sums over the Fermi surface are at 300 K, without spin–orbit coupling. The plasma frequency is Drude's, unscreened. All electrons are taken to have one mean free path λ, which isn't calculated. Correlations that make electrons heavier are left out."], "caution": "Some of these results are doubtful; see the notes after them.", "structure": {"cell": {"a": 4.329, "c": 15.281}, "sites": [["Sc", "4c", 0, 0.5, 0], ["Sc", "4e", 0, 0, 0.1609], ["In", "4e", 0, 0, 0.3588], ["O", "2a", 0, 0, 0]], "relaxed_in": "r²SCAN", "starting_structure": "a calculated one from the Alexandria database"}, "values": {"plasma_frequency_eV": 1.17, "rms_fermi_velocity_1e5_m_per_s": 2.47, "resistivity_times_mean_free_path_1e-16_ohm_m2": 96.1, "lowest_plasma_frequency_eV": 1.1, "highest_plasma_frequency_eV": 1.21, "resistivity_times_mean_free_path_along_best_axis_1e-16_ohm_m2": 86.1, "resistivity_times_mean_free_path_along_worst_axis_1e-16_ohm_m2": 125}, "ground_state": {"method": "r²SCAN", "program": "dft", "energy_above_hull_meV_per_atom": 54, "magnetic_order": "none"}, "notes_on_the_results": {"notes": ["The plasma frequency is 1.21 eV in the ab plane and 1.10 along c, with a root mean square of 1.17. On their own k-mesh, these sums have 0.18 states per eV and atom at the Fermi level.", "The resistivity times λ is 86.1 × 10⁻¹⁶ Ω m² in the ab plane and 125 along c, with a harmonic mean of 96.1.", "In this method it has few carriers, whose number rests on a slight overlap of the bands, so these figures are only rough.", "The remaining notes are on the crystal's structure and ground state.", "The ground state's bands, in r²SCAN, touch or overlap only slightly, and that functional can close a real gap."]}, "run_times": {"this_property": ["r²SCAN single point with band energies, 2 runs (7 atoms, 400 k-points): 14 s (bands at 60 k-points) and 19 s (bands at 161 k-points) on 4 vCPUs (AMD EPYC).", "r²SCAN single point with band energies, 3 runs (7 atoms, 400 k-points): from 9 s to 14 s (both of those: bands at 320 k-points) on 16 vCPUs (AMD EPYC), summing to 33 s.", "BoltzTraP2, band interpolation and Boltzmann transport, 3 runs (7 atoms, 4 bands): from 3 s (60 irreducible k-points) to 4 s (335 irreducible k-points) on 4 vCPUs (AMD EPYC), summing to 11 s.", "Together these used 12 vCPU-minutes."]}}